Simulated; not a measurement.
{"property": "XPS core-level shifts at a defect", "host": "monoclinic ZrO₂", "formula": "ZrO2", "space_group": "P2_1/c", "defect": "In on a site of Zr", "symbol": "In_Zr(-1)", "charge": -1, "series": ["Core-level shifts of the host's atoms around a guest on a site of Zr in monoclinic ZrO₂"], "method": "Every value is calculated by DFT, and not measured, in the plane-wave PAW program VASP 6.6.1. The cell has 144 sites, on a lattice from r²SCAN in our DFT code, with one mean-value k-point, a cutoff of 410 eV and the PAW files In_d, O and Zr_sv. The start is the lowest state of this charge in an earlier search of many sites, shapes and spins, in r²SCAN and HSE06. Its relaxation is in the meta-GGA r²SCAN, as a closed shell. That state's bonds, charges and core levels are used to choose at most three atoms, within 5.5 Å of the defect. On that structure, r²SCAN, the screened hybrid HSE06 and the GGA PBEsol give each one's binding energy as the difference of two total energies (ΔSCF), without and with a whole core hole. Its electron leaves the cell, the valence electrons relax, and the atoms and the other core electrons are held. The hole has no spin, and there is no spin–orbit coupling. Such an energy holds a constant of the PAW file, so only its shift is given, from a reference in the same supercell. Our own code aligns each cell with the perfect one by its far atoms' core levels, and takes out the potential of a charged defect's images, as Kumagai and Oba's point charges (Phys. Rev. B 89, 195205) in the crystal's calculated static permittivity. Bader charges are from critic2, with the smooth valence density summed in the whole density's basins, so they can differ from all-electron ones. The warm-ups start from neutral atoms' density, which in a charged cell draws a harmless warning from VASP's mixer (BRMIX).", "definitions": "A positive shift is to a higher binding energy. It's that between two peaks of one sample, with one Fermi level, in the limit of few defects. A defect that moves the Fermi level also moves all the peaks together, which isn't counted. A charged defect's own potential is counted, with no screening by free carriers or by a nearby defect of the other sign. The initial-state part is from the Kohn–Sham core level in the ground state, and the screening part is the rest, which is negative where the electrons screen the hole better than at the reference. The final state is the one that an SCF with a closed shell reached, and there are no satellites, widths or intensities. Few atoms lie beside a dilute defect, so a shift doesn't show that its peak could be seen. A small v is a vacancy.", "lab_check": "This method missed its lab check, whose mark was a mean miss of 25%. On 36 shifts of a host's atom with one or two known bonds changed, r²SCAN's mean miss was 0.63 eV, or 56% of the measured shifts' mean size (59% in HSE06 and 52% in PBEsol). Of the 34 that were measured at 0.3 eV or more, it gave 33 the right sign and 1 almost no shift, but it gave the smaller shift of Si–H in silicon the wrong sign. All are lines of O, C, Si, Ge or As, so no metal's line was checked, and none was measured at a lone defect in a bulk crystal. They are of the same bond at a surface, at an interface or in a film, where its strain, screening and charge differ. Our shift was too large in 13 of the 14 where our defect was charged (mostly O–H), and too small in 15 of the 22 where it was neutral. On 6 shifts between two forms of a guest, mostly in heavily doped or implanted samples, r²SCAN's mean miss was 2.55 eV (89%), with every sign right. Most of that miss is from two shifts in SiO₂ between forms of opposite charge, which it made about 2.5 times too large.", "known_error": "In our tests in r²SCAN, a cell about twice as large moved 35 shifts at 16 charged defects by a mean 0.02 eV (1.5% of their mean size) and at most 0.08, and 12 shifts at 6 neutral ones by a mean 0.04 eV (6%) and at most 0.15, at a deep defect in silicon. A cutoff of 600 eV with harder PAW files for the light elements moved 20 shifts by a mean 0.01 eV (0.7%). Like atoms' core levels in the perfect cells differ by up to 0.04 eV, and mostly by under 0.01, so a shift of under 0.1 eV means little. Searching 61 defects again, with three times the random moves, found a lower state at 7 of their 183 stable charges (4%).", "notes": ["In's own line isn't given, as this defect is the reference for In's other forms in this crystal."], "lines": [{"line": "O 1s", "atom": "O8", "which": "the O whose bonds the defect changes most, or one of several such, which is on or near a site of its own, 2.4 Å from the nearest part of the defect", "neighbours_in_r²SCAN": "3 Zr at 2.12 to 2.22 Å and 1 In at 2.40 Å", "Bader_charge_in_r²SCAN_e": -1.34, "against": "the line of O on the same kind of site in the perfect crystal", "shift_eV": {"r²SCAN": -0.49, "HSE06": -0.53, "PBEsol": -0.49}, "shift_from_the_mean_line_of_all_its_sites_eV": {"r²SCAN": -0.27, "HSE06": -0.28, "PBEsol": -0.26}, "agreement_between_methods": "The three methods agree on the sign. They span 0.04 eV, or 8% of their mean size.", "parts_in_r²SCAN_eV": {"initial_state": -0.46, "screening": -0.03}, "alignment_and_images_included_in_r²SCAN_eV": -0.16, "reference_sites_in_r²SCAN": [{"is_this_atom's": true, "share": 0.5, "neighbours": "4 Zr at 2.15 to 2.27 Å", "Bader_charge_e": -1.36, "shift_from_the_mean_eV": 0.22}, {"share": 0.5, "neighbours": "3 Zr at 2.05 to 2.16 Å", "Bader_charge_e": -1.3, "shift_from_the_mean_eV": -0.22}]}, {"line": "Zr 3d", "atom": "Zr17", "which": "of the Zr at and around the defect, the one with the largest initial-state shift, which is on or near a site of its own, 3.9 Å from the nearest part of the defect", "neighbours_in_r²SCAN": "7 O at 2.00 to 2.29 Å", "Bader_charge_in_r²SCAN_e": 2.65, "against": "the line of Zr in the perfect crystal", "shift_eV": {"r²SCAN": -0.28, "HSE06": -0.29, "PBEsol": -0.27}, "agreement_between_methods": "The three methods agree on the sign. They span 0.02 eV, or 7% of their mean size.", "parts_in_r²SCAN_eV": {"initial_state": -0.29, "screening": 0.01}, "alignment_and_images_included_in_r²SCAN_eV": -0.15, "reference_sites_in_r²SCAN": [{"neighbours": "7 O at 2.05 to 2.27 Å", "Bader_charge_e": 2.66}]}], "structure_in_r²SCAN": {"shape": "One In lies on a 7-fold site of Zr, with 7 O at 2.11 to 2.40 Å.", "largest_force_eV_per_Å": 0.03, "triplet_above_the_closed_shell_at_this_structure_and_k_point_eV": 4.24, "nearest_and_most_shifted_atoms": {"columns": "atom, x, y and z (Å from the defect's middle), Bader charge (e), and initial-state shift (eV; O 1s and Zr 3d) from its own site in the perfect crystal, or for one of the defect's own atoms from its reference", "rows": ["In1 0.000 0.000 0.000 +2.01 –", "O2 -1.773 1.095 -0.313 -1.28 -0.33", "O3 -1.177 -1.589 0.770 -1.28 -0.39", "O4 0.713 1.456 1.452 -1.33 -0.25", "O5 -0.781 -0.738 -1.956 -1.29 -0.41", "O6 1.625 -1.176 -0.995 -1.35 -0.39", "O7 1.152 1.561 -1.227 -1.34 -0.24", "O8 1.214 -1.149 1.725 -1.34 -0.46", "Zr9 -2.469 0.394 -2.195 +2.65 -0.26", "Zr10 2.257 2.556 0.434 +2.66 -0.19", "Zr11 0.440 -2.206 -2.604 +2.65 -0.26", "Zr12 -0.411 -2.208 2.641 +2.65 -0.28", "Zr13 2.233 -2.634 0.429 +2.66 -0.19", "Zr14 2.676 0.384 -2.192 +2.66 -0.19", "Zr15 1.825 0.380 3.057 +2.65 -0.23", "O16 3.471 1.072 -0.296 -1.30 -0.17", "Zr17 -2.901 2.563 0.434 +2.65 -0.29"]}, "primitive_cell_Å": ["5.1534 0.0000 -0.0098", "0.0000 5.2249 0.0000", "-0.8617 0.0000 5.2606"], "supercell_matrix": [[-1, -2, -1], [1, -2, 1], [-2, 1, 1]], "nearest_image_Å": 12.5}, "run_times": ["r²SCAN relaxation in VASP, with core levels and a triplet's single point (144 atoms): 718 s on 16 vCPUs (AMD EPYC).", "r²SCAN relaxation of the perfect cell in VASP, with core levels and Bader charges (144 atoms): 405 s on 16 vCPUs (AMD EPYC).", "r²SCAN single point in VASP, and its Bader charges in critic2, 2 runs (144 atoms): 220 to 312 s each on 16 vCPUs (AMD EPYC).", "r²SCAN single points without a core hole and with each, in VASP, from a semilocal warm-up, 3 runs (144 atoms): 577 to 819 s each on 16 vCPUs (AMD EPYC).", "HSE06 single point without a core hole, in VASP, from a semilocal warm-up, 2 runs (144 atoms): 858 to 1,351 s each on 16 vCPUs (AMD EPYC, Intel Xeon).", "HSE06 single point with a core hole, in VASP, from a semilocal warm-up, 5 runs (144 atoms): 1,145 to 2,368 s each on 16 vCPUs (AMD EPYC).", "PBEsol single points without a core hole and with each, in VASP, from a semilocal warm-up, 3 runs (144 atoms): 239 to 523 s each on 16 vCPUs (AMD EPYC, Intel Xeon).", "PBEsol single point without a core hole, in VASP, from a semilocal warm-up (144 atoms): 140 s on 16 vCPUs (AMD EPYC)."]}